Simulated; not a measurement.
{"formula": "Li2IrO3", "space_group": "P-1", "property": "relaxed structure and ground state", "method": {"name": "r²SCAN+rVV10", "program": "dft", "spin_orbit_shift_from": {"band gap": "r²SCAN+rVV10+SOC", "formation energy": "r²SCAN+rVV10+SOC"}, "in_general": "The crystal is relaxed with density functional theory in a plane-wave PAW code, using r²SCAN+rVV10, with spin. That is r²SCAN, a meta-GGA functional, with the nonlocal rVV10 term for dispersion forces. DFT starts from a learned potential's guess (PET-MAD or PET-OMat) where that lies near the starting structure, and from the starting structure too where the guess goes far. A few collinear magnetic orders are tried wherever a moment survives, and the relaxation keeps the starting symmetry unless such an order lowers it. All this is at 0 K, for perfectly ordered crystals, without zero-point energy, spin–orbit coupling or a Hubbard U."}, "values": {"volume_Å3_per_atom": 8.79, "density_g_per_cm3": 8.0, "formation_energy_eV_per_atom": -1.587, "cohesive_energy_eV_per_atom": 4.82, "band_gap_eV": 0.54, "least_direct_gap_eV": 0.56, "formation_energy_with_spin_orbit_eV_per_atom": -1.601, "band_gap_with_spin_orbit_eV": 0.53, "magnetic_order": "none"}, "structure": {"cell": {"a": 4.938, "b": 4.949, "c": 5.041, "alpha": 81.41, "beta": 71.66, "gamma": 64.38}, "sites": [["Li", "1a", 0, 0, 0], ["Li", "1f", 0.5, 0, 0.5], ["Li", "2i", 0.1498, 0.6852, 0.5028], ["Ir", "2i", 0.3465, 0.3462, 0.9979], ["O", "2i", 0.0742, 0.3453, 0.7777], ["O", "2i", 0.2673, 0.006, 0.2226], ["O", "2i", 0.4085, 0.6801, 0.7388]], "relaxed_in": "r²SCAN+rVV10", "starting_structure": "a calculated one from the Open Quantum Materials Database", "before_relaxation": {"space_group": "C2/m", "cell": {"a": 5.083, "b": 8.891, "c": 5.096, "beta": 109.39}, "sites": [["Li", "2a", 0, 0, 0], ["Li", "2d", 0, 0.5, 0.5], ["Li", "4g", 0, 0.3411, 0], ["Ir", "4h", 0, 0.1682, 0.5], ["O", "4i", 0.2366, 0, 0.7368], ["O", "8j", 0.2483, 0.1704, 0.2579]]}}, "notes_on_the_results": {"notes": ["Relaxed Li₂IrO₃: space group P-1, 12 atoms in the primitive cell, 8.79 Å³ per atom, 8.00 g/cm³", "The crystal began in space group C2/m with 12 atoms in the primitive cell, and lost some of that symmetry.", "Neighbours: Li1 has 6 O (2 at 1.99, 2 at 2.01 and 2 at 2.12 Å) [LiO₆ octahedron]. Li2 has 6 O (2 at 1.97, 2 at 2.06 and 2 at 2.25 Å) [LiO₆ octahedron, uneven bonds, angles 85 to 95°]. Li3 has 6 O at 1.99 to 2.26 Å [LiO₆ octahedron, uneven bonds, angles 84 to 97°]. Ir has 6 O at 2.00 to 2.07 Å and 1 Ir at 2.58 Å [IrO₆ octahedron, angles 81 to 101°]. O1 has 2 Ir at 2.00 and 2.05 Å and 4 Li at 2.01 to 2.25 Å. O2 and O3 have 4 Li at 1.97 to 2.26 Å and 2 Ir at 2.00 to 2.07 Å. The shortest Li–Li distance is 2.78 Å and Li–Ir 2.89 Å.", "Formation energy: −1.587 eV per atom, from bcc Li (space group Im-3m), fcc Ir (space group Fm-3m) and O₂ molecules.", "Magnetism: no moments. This structure was reached by a start whose moments died as it relaxed, and no other start with spin was tried on it.", "This is the lowest state found from 14 collinear starts. On the structure relaxed from parallel spins, rougher runs with fewer k-points give the states these energies in meV per Ir, by the share of Ir–Ir pairs that are opposed: parallel (0.5 μB on Ir), 0; none at 2.86 Å, none at 3.03 Å and half at 5.09 Å (0.5 μB on Ir), +0.2; none at 2.86 Å, all at 3.03 Å and all at 5.09 Å (0.5 μB on Ir), +5.7; none at 2.86 Å, all at 3.03 Å and half at 5.09 Å (0.5 μB on Ir), +5.8. With each relaxed and with the full k-points, this state lies 127 meV per Ir below parallel spins. Parallel spins relaxed to another structure, so that difference includes the change of structure. The list leaves out further states, from +30 up.", "Band gap (r²SCAN+rVV10): 0.54 eV, indirect, from a point near k = (−0.21, 0.22, 0.32) to the zone-boundary point k = (0, 0.5, 0.5). The least direct gap is 0.56 eV, at the zone-boundary point k = (0, 0.5, 0.5). Here k is in the reciprocal axes of the conventional cell.", "Band gap in r²SCAN+rVV10, with spin–orbit coupling: 0.53 eV, against 0.54 eV without it. With it the gap is direct, or nearly so.", "In r²SCAN+rVV10 the coupling lowers the formation energy by 0.014 eV per atom, to −1.601."]}, "run_times": {"this_calculation": ["r²SCAN+rVV10 single point, 5 runs: from 14 s (12 atoms, 100 k-points, spin-polarised) to 55 s (24 atoms, 192 k-points) on 4 vCPUs (Intel Xeon), summing to 1.9 min.", "r²SCAN+rVV10 single point, 18 runs (spin-polarised): from 5 s (24 atoms, 96 k-points, light settings) to 29 s (24 atoms, 500 k-points) on 16 vCPUs, summing to 3.4 min.", "r²SCAN+rVV10 relaxation, 7 runs: from 16 s (12 atoms, 360 k-points, 7 steps) to 1.9 min (24 atoms, 192 k-points, spin-polarised, 14 steps) on 16 vCPUs, summing to 5.5 min.", "r²SCAN+rVV10 single point (12 atoms, 192 k-points, spin-polarised, light settings): 24 s on 16 vCPUs (Intel Xeon).", "r²SCAN+rVV10 single point with band energies, 3 runs (12 atoms, 252 k-points): from 18 s (bands at 38 k-points) to 41 s (bands at 15 k-points) on 4 vCPUs (Intel Xeon), summing to 99 s.", "r²SCAN+rVV10+SOC single point with band energies (12 atoms, 5×5×5 k-mesh, bands at 15 k-points): 49 s on 4 vCPUs (Intel Xeon).", "Together these used 2.8 vCPU-hours."]}}